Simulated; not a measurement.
{"formula": "K2ScSi4O10F", "space_group": "I4/m", "property": "effective masses", "method": {"name": "r²SCAN without spin–orbit coupling or phonons, as the bare bands' conductivity masses, averaged over each edge's carriers at 300 K", "program": "The DFT code and BoltzTraP2 26.3.1", "known_error": "We have no test on bands as narrow as its holes', whose masses depend strongly on the functional, and whose real carriers often hop as small polarons, while in our tests the electrons' masses of 12 semiconductors were 8% off HSE06's."}, "notes": ["A carrier's mass is the harmonic mean over directions.", "The distance to the next band is the least at one k-point, among the states within 0.1 eV of the edge.", "Coordinates of k are in the reciprocal axes of the conventional cell.", "The remaining notes are on the crystal's structure and ground state.", "The gap in r²SCAN is typically 20 to 30% too narrow, by our tests."], "structure": {"cell": {"a": 11.221, "c": 8.169}, "sites": [["K", "8h", 0.1832, 0.1819, 0], ["Sc", "4e", 0, 0, 0.2551], ["Si", "16i", 0.0112, 0.6863, 0.3084], ["O", "8h", 0.183, 0.4466, 0], ["O", "16i", 0.0014, 0.1842, 0.2348], ["O", "16i", 0.1138, 0.6149, 0.2048], ["F", "2a", 0, 0, 0], ["F", "2b", 0, 0, 0.5]], "relaxed_in": "r²SCAN", "starting_structure": "a measured one from the Crystallography Open Database"}, "values": {"electron_mass_mₑ": 0.54, "electron_masses_by_direction_mₑ": {"in the ab plane": 0.55, "along c": 0.53}, "electron_density_of_states_mass_mₑ": 0.54, "effective_density_of_conduction_states_at_300_K_per_cm3": 9.9e+18, "conduction_bottom_at": "Γ", "distance_to_the_next_conduction_band_eV": 0.39, "hole_mass_mₑ": 3.8, "hole_masses_by_direction_mₑ": {"in the ab plane": 2.7, "along c": 20}, "hole_density_of_states_mass_mₑ": 4.8, "effective_density_of_valence_states_at_300_K_per_cm3": 2.6e+20, "valence_top_at": "zone-boundary point k = (1, 0, 0)", "distance_to_the_next_valence_band_eV": 0.04}, "ground_state": {"method": "r²SCAN", "program": "dft", "energy_above_hull_meV_per_atom": 0, "magnetic_order": "none"}, "run_times": {"this_property": ["r²SCAN single point with band energies, 5 runs (36 atoms, 3×3×3 k-mesh): from 12 s (bands at 18 k-points) to 63 s (bands at 215 k-points) on 16 vCPUs (AMD EPYC), summing to 3.3 min.", "BoltzTraP2, band interpolation and Boltzmann transport (36 atoms, 10 bands, 327 irreducible k-points): 5 s on 4 vCPUs (AMD EPYC).", "Together these used 53 vCPU-minutes."]}}